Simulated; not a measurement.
{"formula": "Ni3Pt", "space_group": "P4/mmm", "property": "magnetic ground state among collinear orders", "method": {"name": "r²SCAN", "program": "dft", "known_error": "On metals of V to Ni other than oxides and halides in our tests, it told rightly whether a magnet has a net moment or is an antiferromagnet in 82 of 96, made strong magnets' net moments 14% too large on average, and gave moments to 13 of 22 that have no magnetic order. Its competing phases and elements may have used one too. Put on one zero, their energies agreed within 0.13 meV per atom in nine of ten, but about one magnetic run in fifty ended in another state."}, "notes": ["The moments are spins alone, and a site's is that within a sphere whose radius is about 0.4 of its atom's shortest bond.", "A label such as Ni1 counts that element's sites, in the structure's order.", "The values with spin–orbit coupling rest on a further run, with no atom moved and the spins started along c. All the others leave it out.", "Moments that are too large can reverse the polarisation's sign, as they do in iron.", "In our tests r²SCAN made most magnetic metals' net moments too large, a few by over half. A weak moment can be several times too large, and even a large one may not be real."], "caution": "Some of these results are doubtful; see the notes after them.", "structure": {"cell": {"a": 2.628, "c": 6.896}, "sites": [["Ni", "1a", 0, 0, 0], ["Ni", "2h", 0.5, 0.5, 0.2318], ["Pt", "1b", 0, 0, 0.5]], "relaxed_in": "r²SCAN", "starting_structure": "a calculated one from the Alexandria database"}, "values": {"magnetic_order": "ferromagnetic", "kind_of_order_is_decided_in_this_method": true, "net_moment_μB_per_formula_unit": 2.61, "magnetisation_T": 0.64, "site_moments_μB": {"Ni1": 0.88, "Ni2": 0.83, "Pt": 0.29}, "spin_polarisation_at_fermi_level_percent": -74, "with_spin_orbit": {"sizes_of_spin_moments_μB": {"Ni": 0.83, "Pt": 0.28}, "net_spin_moment_μB_per_formula_unit": 2.56}, "without_it_on_the_same_k_points": {"sizes_of_spin_moments_μB": {"Ni": 0.84, "Pt": 0.29}, "net_spin_moment_μB_per_formula_unit": 2.6}, "list_of_orders": [{"order": "parallel spins", "energy_meV_per_magnetic_atom": 0}, {"order": "spins opposed in none of the Ni1–Ni2 pairs at 2.45 Å, none of the Ni2–Ni2 pairs at 3.20 Å and all at 3.70 Å", "energy_meV_per_magnetic_atom": 17.5}, {"order": "spins opposed in 1/4 of the Ni1–Ni2 pairs at 2.45 Å, none of the Ni2–Ni2 pairs at 3.20 Å and none at 3.70 Å (0.7 μB on Ni)", "energy_meV_per_magnetic_atom": 79}]}, "measured": ["Measured on Ni0.75Pt0.25 (alloy): saturation moment per atom 0.44 μB."], "ground_state": {"method": "r²SCAN", "program": "dft", "energy_above_hull_meV_per_atom": 69}, "notes_on_the_results": {"notes": ["By their coarse meshes of k-points, the list's energies can be several meV off.", "The polarisation is averaged over about 0.1 eV, and is negative since it favours the minority spin.", "The crystal lies 69 meV per atom above another structure of this formula, one from the Materials Project in space group Pm-3m.", "This is the lowest state found from 16 collinear starts. The list's distances and energies, per Ni, are from rougher runs with fewer k-points, on the structure relaxed from parallel spins. With the two compared states relaxed and with the full k-points, the best other state lies 17.6 meV per Ni higher. The list leaves out further states, from +80 up."]}}